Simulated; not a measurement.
{"formula": "Nb0.25Cr0.75B2", "space_group": "P6/mmm", "property": "random alloy", "of": {"alloy": "Nb1-xCrxB2", "x": 0.75}, "method": {"name": "r²SCAN on a special quasirandom cell of 60 atoms, at 0 K and without the entropy of mixing", "program": "The DFT code, and icet 4.0 for the arrangement", "known_error": "We have no test on such alloys, and in our tests on eight alloys of two metals, the mixing energy missed the measured or fitted one by 17 meV per atom on average, and by 48 in Cu–Au."}, "notes": ["In our tests on metals, r²SCAN made strong magnets' moments 14% too large on average, and gave moments to many that have no magnetic order, which can also shift a mixing energy.", "The distances are means over each shared site's 12 nearest atoms.", "The formation energy is relative to antiferromagnetic bcc Cr, bcc Nb and α-rhombohedral B.", "Our list of phases has no other structure of this formula, so none was compared.", "r²SCAN puts the magnetic metals Cr, Fe and Co too low in energy beside many of their compounds, so one that has been made can seem unstable, most of all where that element is among its competing phases. In our tests, the formation energies of CoSb, Co₂P, Zr₂Co, HfCo₂, FeGe, FeSi and Cr₃Si lay about 0.1 to 0.2 eV per atom above measured ones, but those of Pt's alloys with Cr or Fe (CrPt₃, FePt, FePt₃ and Fe₃Pt) lay about as far below."], "structure": {"cell": {"a": 3.006, "c": 3.171}, "sites": [[{"Nb": 0.25, "Cr": 0.75}, "1a", 0, 0, 0], ["B", "2d", "1/3", "2/3", 0.5]], "relaxed_in": "r²SCAN", "starting_structure": "one between the relaxed NbB2 and CrB2, both begun in the structure of NbB2, which is a calculated one from the Materials Project"}, "values": {"mixing_energy_meV_per_atom": 24.2, "interaction_parameter_eV_per_shared_site": 0.388, "formation_energy_eV_per_atom": -0.427, "net_spin_moment_μB_per_atom": null, "mean_sizes_of_spin_moments_in_atomic_spheres_μB": {"Cr": 2.06}, "density_g_per_cm3": 5.61, "volume_Å3_per_atom": 8.27, "volume_above_vegards_law_percent": 1.4, "mean_nearest_neighbour_distances_Å": {"Nb–B": 2.38, "Cr–B": 2.34}}, "ground_state": {"method": "r²SCAN", "program": "dft", "energy_above_hull_meV_per_atom": 33}, "notes_on_the_results": {"notes": ["Among measured and predicted phases the hull is of CrB2 (P6/mmm), Nb5B12 (R-3m) and CrB (I4_1/amd), and lies 9 meV per atom below the end members in this structure, from which the mixing energy is taken.", "The mixing energy takes the end members on the cell's own k-points, and would be 24.1 meV per atom with them on their usual meshes. In our tests on small cells of metals, the k-points left errors of up to 4 meV per atom in the mixing energy.", "The cell's spins were started in the antiferromagnetic order that was found for CrB2. No other start was tried, so a lower state may exist, and a real alloy's spins may be disordered. The mixing energy is taken from each end member's own lowest state, which for NbB2 has no moments.", "The cell's net moment of 0.03 μB per atom doesn't count as a value, since it depends on how this one arrangement shares the atoms between the two directions of spin.", "The structure is the supercell's average, in NbB2's symmetry, and the atoms lie up to 0.10 Å from its sites. A learned potential took the relaxation's first steps, and DFT finished it."]}, "run_times": {"this_property": ["r²SCAN single point, 25 runs: from 2 s (3 atoms, 11×11×11 k-mesh, light settings) to 15 s (6 atoms, 1,848 k-points, spin-polarised) on 4 vCPUs (AMD EPYC), summing to 2.8 min.", "r²SCAN single point, 2 runs (spin-polarised): 11 s (6 atoms, 2,160 k-points) and 5.0 min (60 atoms, 6×6×6 k-mesh) on 16 vCPUs (AMD EPYC).", "r²SCAN relaxation, 5 runs: from 4 s (3 atoms, 1,584 k-points, 6 steps) to 9 s (6 atoms, 882 k-points, spin-polarised, 7 steps) on 4 vCPUs (AMD EPYC), summing to 38 s.", "r²SCAN relaxation, 4 runs (spin-polarised): from 7 s (6 atoms, 792 k-points, 7 steps) to 5.8 min (60 atoms, 96 k-points, 6 steps) on 16 vCPUs (AMD EPYC), summing to 6.2 min.", "r²SCAN single point with band energies (3 atoms, 2,028 k-points, bands at 540 k-points): 6 s on 4 vCPUs (AMD EPYC).", "r²SCAN single point with band energies (6 atoms, 1,848 k-points, bands at 670 k-points, spin-polarised): 9 s on 16 vCPUs (AMD EPYC).", "The learned potential PET-OMat, first guess at the structure, which DFT may not use (3 atoms): 10 s on 4 vCPUs (AMD EPYC).", "The learned potential PET-OMat, relaxations of the shaken end members, with the choice of their supercell (60 atoms): 19 s on 4 vCPUs (AMD EPYC).", "icet and the learned potential PET-OMat, search for a special quasirandom structure, and its relaxation to start DFT from (60 atoms): 35 s on 4 vCPUs (AMD EPYC).", "Together these used 3.4 vCPU-hours.", "Its runs, timed or not, include those on its pure end members."]}}